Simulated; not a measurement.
{"formula": "CaSc2O4", "space_group": "Pnma", "property": "relaxed structure and formation energy", "method": {"name": "r²SCAN", "program": "dft", "known_error": "On oxides and halides in our tests, it missed measured formation enthalpies by 0.07 eV per atom and volumes by 1% on average. Its competing phases and elements may have used one too. Put on one zero, their energies agreed within 0.13 meV per atom in nine of ten, but about one magnetic run in fifty ended in another state."}, "notes": ["A learned potential took the relaxation's first steps, and DFT finished it. No distortion of lower symmetry was looked for, except any that an order of spins or orbitals brings, so the crystal may be unstable against one.", "The hull is built from a list of measured and predicted phases of these elements, in the same method. Most of those were relaxed by a learned potential and then loosely by DFT, which in a few left the potential's cell as it was.", "In our tests the cohesive energies of 22 transition metals missed by 0.4 eV per atom on average, and a compound carries its elements' errors in proportion.", "A label such as Sc1 counts that element's sites, in the structure's order.", "The formation energy is relative to fcc Ca, hcp Sc (ferromagnetic in r²SCAN, unlike the real metal; the moments lower that metal by about 40 meV per Sc atom) and O₂ molecules.", "Our list of phases has no other structure of this formula, so none was compared.", "The gap in r²SCAN is typically 20 to 30% too narrow, by our tests."], "values": {"formation_energy_eV_per_atom": -3.692, "energy_above_hull_meV_per_atom": 0, "cohesive_energy_eV_per_atom": 6.76, "band_gap_eV": 4.03, "gap_is_direct": true, "least_direct_gap_eV": 4.03, "density_g_per_cm3": 3.92, "volume_Å3_per_atom": 11.74, "magnetic_order": "none", "dimensions_of_bonding": 3, "is_polar": false, "nearest_neighbours_Å": {"Sc–O": 2.06, "Ca–O": 2.41}, "neighbours": {"Ca": "8 O at 2.41 to 2.64 Å", "Sc1 and Sc2": "6 O at 2.06 to 2.18 Å [ScO₆ octahedron, angles 81 to 106°]", "O1 and O2": "3 Sc at 2.09 to 2.15 Å and 2 Ca at 2.44 to 2.52 Å", "O3": "3 Sc (1 at 2.13 and 2 at 2.18 Å) and 2 Ca at 2.41 Å", "O4": "3 Sc (2 at 2.06 and 1 at 2.09 Å) and 2 Ca at 2.61 and 2.64 Å"}, "shortest_distances_of_other_pairs_Å": {"Ca–Sc": 3.08, "Ca–Ca": 3.14, "Sc–Sc": 3.14}, "lowest_mixture_of_other_formulas": [{"formula": "Sc2O3", "space_group": "Ia-3", "share_of_atoms": 0.714, "formation_energy_eV_per_atom": -3.857, "structure_is_from": "the Materials Project"}, {"formula": "CaO", "space_group": "Fm-3m", "share_of_atoms": 0.286, "formation_energy_eV_per_atom": -3.219, "structure_is_from": "the Materials Project"}], "energy_above_that_mixture_meV_per_atom": -17}, "measured": ["Measured at an unlisted temperature: a = 9.453 Å, b = 3.141 Å and c = 11.123 Å (Bulletin de l'Academie Polonaise des Sciences, Serie des Sciences Chimiques 14, 499, 1966; COD 1528585). The relaxed volume is 0.5% smaller. In the measured cell, the relaxed fractional coordinates put every atom within 0.05 Å of its measured place.", "The measured lowest 4f–5d absorption of dilute Ce³⁺ in this crystal is 2.76 eV (assessed by Dorenbos, Journal of Materials Chemistry C, 2023).", "The measured Stokes shift of dilute Ce³⁺ in this crystal is 0.32 eV (assessed by Dorenbos, Journal of Materials Chemistry C, 2023).", "The measured higher 5d–4f emission band of dilute Ce³⁺ in this crystal is 2.44 eV, from the absorption and Stokes shift (assessed by Dorenbos, Journal of Materials Chemistry C, 2023).", "Measured: density 3.89 g/cm³.", "Measured: volume 12.20 Å³/atom (diffraction).", "Measured: volume 11.80 Å³/atom (diffraction)."], "structure": {"cell": {"a": 9.44, "b": 3.138, "c": 11.095}, "sites": [["Ca", "4c", 0.2443, 0.25, 0.1527], ["Sc", "4c", 0.0701, 0.25, 0.3876], ["Sc", "4c", 0.0802, 0.25, 0.893], ["O", "4c", 0.08, 0.25, 0.5756], ["O", "4c", 0.2923, 0.25, 0.8281], ["O", "4c", 0.3765, 0.25, 0.524], ["O", "4c", 0.4781, 0.25, 0.284]], "relaxed_in": "r²SCAN", "before_relaxation": {"source": "a measured one from the Crystallography Open Database", "space_group": "Pnma", "cell": {"a": 9.453, "b": 3.141, "c": 11.123}, "sites": [["Ca", "4c", 0.2444, 0.25, 0.1527], ["Sc", "4c", 0.0677, 0.25, 0.388], ["Sc", "4c", 0.0809, 0.25, 0.8933], ["O", "4c", 0.0783, 0.25, 0.5772], ["O", "4c", 0.2939, 0.25, 0.8298], ["O", "4c", 0.3792, 0.25, 0.5233], ["O", "4c", 0.4825, 0.25, 0.2852]]}}, "notes_on_the_results": {"notes": ["Through its 8 O, Ca shares faces with 2 Ca and 2 Sc, edges with 5 Sc, and corners with 2 Ca and 8 Sc. Through its 6 O, Sc1 shares faces with 2 Ca, edges with 4 Sc, and corners with 6 Ca and 4 Sc (Sc–O–Sc 118 to 130°). Through its 6 O, Sc2 shares edges with 5 Ca and 4 Sc, and corners with 2 Ca and 4 Sc (Sc–O–Sc 118 to 130°).", "The relaxed crystal is itself among the listed phases, one from the Materials Project, and the Materials Project or the COD lists a sample in its space group.", "No moments survive from a start with parallel spins.", "The band gap is direct, at Γ."]}, "run_times": {"relaxation_and_ground_state": ["The learned potential PET-MAD, first guess at the structure, which DFT may not use (28 atoms): 13 s on 4 vCPUs (AMD EPYC).", "r²SCAN single point (28 atoms, 32 k-points, spin-polarised): 31 s on 4 vCPUs (Intel Xeon).", "r²SCAN single point (28 atoms, 120 k-points): 13 s on 16 vCPUs (Intel Xeon).", "r²SCAN relaxation (28 atoms, 32 k-points, 4 steps): 14 s on 16 vCPUs (Intel Xeon).", "r²SCAN single point with band energies (28 atoms, 32 k-points, bands at 74 k-points): 18 s on 16 vCPUs (Intel Xeon).", "r²SCAN single point with band energies (28 atoms, 32 k-points, bands at 4 k-points): 19 s on 4 vCPUs (Intel Xeon).", "Together these used 16 vCPU-minutes."]}}